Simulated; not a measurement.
{"material": "Cr₃Ge on In₂AsP(001)", "family": "metallic compounds on III–V and II–VI semiconductors", "design": {"semiconductor": "In2AsP", "face": "(001)", "contact": "Cr3Ge"}, "name": "Cr₃Ge on In₂AsP(001)", "semiconductor": "In2AsP", "semiconductor_face": "(001)", "contact": "Cr3Ge", "contact_structure": "A15", "contact_space_group": "Pm-3n", "spin": "none, so any magnetic order is left out", "terminating_element": null, "segregated_element": null, "method": "Periodic cells of alternating semiconductor and contact, each with two interfaces and its own orientation of the contact, which takes the strain. The learned potential PET-MAD chose each cell's endings and arrangement. Our DFT code then relaxed all but the semiconductor's middle in r²SCAN (PAW, 480 eV). A barrier joins r²SCAN's Fermi level to the bulk's HSE06 band edges through the electrostatic potential in that middle, with spin–orbit coupling in the valence edge. It and the interface energy are means of the cell's two interfaces. The interface energy is against the bulk semiconductor and the strained contact, whose strain energy is the learned potential's, at the chemical potentials given, which are in the middle of any range that is left free, and against the pure element for any added atoms. That with no reservoir has each cell at the potentials that favour it least, of those that the two crystals allow with the difference between the two mixed elements held as given. A relaxation has settled once its forces are under 0.12 eV/Å and the next step promises under 0.03 eV, or once they are under 0.35 eV/Å and two steps have gained under 0.03 eV.", "check_against_measurements": {"summary": "This method failed its comparison with measurements on such contacts. Against 47 published barriers of cleanly laid contacts on III–V crystals, nearly all pure metals and two on an antimony-covered face, it was 0.30 eV off (root mean square), and 0.19 eV too low on average. The difference between two contacts on one crystal was 0.22 eV off, which is worse than the 0.17 eV of predicting none, though the difference between two semiconductors under one metal did beat that. These compounds, the ordered alloys and interface energies are unchecked. So these values are this method's, and aren't known to be a real contact's.", "properties": {}}, "notes": ["with one cell, the barrier is that of the arrangement found, and another search could give a different one", "arsenic's chemical potential is against its layers as r²SCAN relaxed them, which lie much further apart than in grey arsenic", "every interface is clean and at 0 K; the search lets the outer 3 to 4 Å of each crystal mix, which for a reactive metal can take up most or all of the contact, as that may be only 11 Å thick", "the search is short and can miss the lowest arrangement, and the barriers have no image lowering or band bending", "the k-mesh is shifted to leave out the zone's centre, so states at a band's very edge aren't sampled; a negative barrier means that the Fermi level lies in the band, and its size is rough", "VASP supplied the band edges' small steps from the k-mesh to the true extrema, and the spin–orbit shift", "the two mixed elements' chemical potentials differ as the energies of formation of InAs and InP do, or as nearly as the contact allows", "In₂AsP is an ordered crystal, which stands for the alloy with equal parts"], "caution": "Some of these results are doubtful; see the notes after them.", "electron_barrier_eV": 0.12, "hole_barrier_eV": 0.63, "hse06_band_gap_eV": 0.75, "interface_energy_J_per_m2": 1.48, "interface_energy_with_no_reservoir_J_per_m2": 1.74, "values_are": "means over the cells", "cells_without_a_result": 0, "barrier_standard_error_eV": 0.14, "barrier_standard_error_is": "from the 0.14 eV by which such a contact's cells usually scatter", "chemical_potentials_against_the_elements_eV": {"In": -0.37, "As": -0.39, "P": -0.37, "Cr": -0.07, "Ge": -0.22}, "cells": [{"contact_face": "(100)", "contact_strains_percent": [4.5, 4.5], "area_angstrom2": 90.2, "formula": "As25Cr64Ge20In45P27", "electron_barrier_eV": 0.12, "hole_barrier_eV": 0.63, "interface_energy_J_per_m2": 1.48, "k_mesh": [4, 4, 1], "largest_force_eV_per_angstrom": 0.108, "relaxation_settled": true, "thickest_mixed_layer_angstrom": 0.0, "contact_atoms": 84, "contact_atoms_over_3.6_angstrom_from_the_semiconductors": 53, "structure_from_the_learned_potential": {"lattice_angstrom": [[-8.495, 4.248, 0.0], [-4.247, -8.496, 0.0], [-2.652, 4.705, 40.603]], "species": ["Cr", "Cr", "Cr", "Cr", "Cr", "Ge", "Cr", "Cr", "Cr", "Cr", "Cr", "Cr", "Ge", "Cr", "Ge", "Ge", "Cr", "Cr", "Cr", "Cr", "P", "P", "P", "P", "P", "P", "In", "In", "In", "In", "In", "As", "As", "As", "As", "As", "In", "In", "In", "In", "In", "P", "P", "P", "P", "P", "In", "In", "In", "In", "In", "As", "As", "As", "As", "As", "In", "In", "In", "In", "In", "P", "P", "P", "P", "P", "In", "In", "In", "In", "In", "As", "As", "As", "As", "As", "In", "In", "In", "In", "In", "P", "P", "P", "P", "P", "In", "In", "In", "In", "In", "As", "As", "As", "As", "As", "In", "In", "In", "In", "In", "P", "P", "P", "P", "P", "In", "In", "In", "In", "In", "As", "As", "As", "As", "As", "P", "Cr", "Cr", "Cr", "Cr", "Ge", "Ge", "Cr", "Cr", "Cr", "Cr", "Ge", "Ge", "Cr", "Cr", "Cr", "Cr", "Cr", "Cr", "Cr", "Cr", "Ge", "Ge", "Ge", "Ge", "Cr", "Cr", "Cr", "Cr", "Cr", "Cr", "Cr", "Cr", "Cr", "Cr", "Cr", "Cr", "Cr", "Cr", "Cr", "Cr", "Cr", "Cr", "Cr", "Cr", "Ge", "Ge", "Ge", "Ge", "Cr", "Cr", "Cr", "Cr", "Ge", "Ge", "Ge", "Ge", "Cr", "Cr", "Cr", "Cr", "Cr", "Cr", "Cr", "Cr"], "cartesian_positions_angstrom": [[-8.573, -5.517, -16.913], [-4.314, -7.72, -16.924], [-2.188, -3.454, -16.836], [-6.468, -1.364, -16.822], [-10.114, -3.343, -16.023], [-5.237, 0.764, -16.044], [-9.161, -1.496, -15.99], [-3.66, -1.241, -15.918], [-7.011, 2.791, -15.929], [-4.969, -3.594, -15.877], [-2.741, 0.654, -15.885], [-7.992, 0.88, -15.904], [-3.265, -5.601, -15.781], [-5.868, -5.525, -15.745], [-1.08, -1.305, -15.724], [-7.546, -3.522, -15.644], [-2.208, -3.482, -14.918], [-6.468, -1.202, -14.872], [-4.151, -7.753, -14.803], [-8.916, -5.572, -14.671], [-6.388, 1.253, -14.107], [-10.718, -4.317, -14.082], [-8.747, -0.431, -14.073], [-4.306, -2.305, -13.929], [-7.242, -6.901, -13.764], [-5.198, -6.169, -13.545], [-8.473, -4.54, -12.19], [-4.092, -0.227, -12.122], [-8.459, 3.739, -12.103], [-4.315, -4.214, -12.045], [-8.474, 0.817, -11.86], [-6.286, 0.023, -10.561], [-2.15, -4.243, -10.52], [-6.44, -4.171, -10.51], [-10.58, -4.256, -10.53], [-2.037, -0.048, -10.469], [-6.339, 2.143, -8.952], [-10.617, -2.148, -8.97], [-6.375, -6.359, -8.974], [-6.384, -2.054, -8.945], [-2.144, -2.145, -8.916], [-8.495, -6.372, -7.501], [-8.495, -2.124, -7.501], [-4.247, -6.372, -7.501], [-4.247, -2.124, -7.501], [-8.495, 2.124, -7.501], [-8.495, -4.248, -6.048], [-8.495, 0.0, -6.048], [-4.247, -4.248, -6.048], [-4.247, 0.0, -6.048], [0.0, 0.0, -6.048], [-10.618, -4.248, -4.501], [-10.618, 0.0, -4.501], [-6.371, -4.248, -4.501], [-6.371, 0.0, -4.501], [-2.124, 0.0, -4.501], [-6.371, 2.124, -2.952], [-10.618, -2.124, -2.952], [-6.371, -6.372, -2.952], [-6.371, -2.124, -2.952], [-2.124, -2.124, -2.952], [-8.495, -6.372, -1.5], [-8.495, -2.124, -1.5], [-4.247, -6.372, -1.5], [-4.247, -2.124, -1.5], [-8.495, 2.124, -1.5], [-8.495, -4.248, -0.047], [-8.495, 0.0, -0.047], [-4.247, -4.248, -0.047], [-4.247, 0.0, -0.047], [0.0, 0.0, -0.047], [-10.618, -4.248, 1.5], [-10.618, 0.0, 1.5], [-6.371, -4.248, 1.5], [-6.371, 0.0, 1.5], [-2.124, 0.0, 1.5], [-6.371, 2.124, 3.048], [-10.618, -2.124, 3.048], [-6.371, -6.372, 3.048], [-6.371, -2.124, 3.048], [-2.124, -2.124, 3.048], [-8.495, -6.372, 4.501], [-8.495, -2.124, 4.501], [-4.247, -6.372, 4.501], [-4.247, -2.124, 4.501], [-8.495, 2.124, 4.501], [-8.495, -4.248, 5.954], [-8.495, 0.0, 5.954], [-4.247, -4.248, 5.954], [-4.247, 0.0, 5.954], [0.0, 0.0, 5.954], [-10.618, -4.248, 7.501], [-10.618, 0.0, 7.501], [-6.371, -4.248, 7.501], [-6.371, 0.0, 7.501], [-2.124, 0.0, 7.501], [-6.381, 2.152, 9.086], [-10.609, -2.177, 9.023], [-6.399, -6.376, 9.087], [-6.34, -2.12, 9.024], [-2.151, -2.086, 9.025], [-8.453, -2.255, 10.41], [-8.552, 2.147, 10.484], [-4.233, -6.525, 10.519], [-4.259, -2.073, 10.542], [-8.508, -6.234, 10.623], [-3.526, -4.329, 11.678], [-9.047, -0.099, 11.677], [-4.502, 0.088, 12.019], [-0.181, -0.085, 12.141], [-8.028, -4.123, 12.24], [-7.023, -0.423, 13.682], [-6.888, 2.598, 13.823], [-5.147, -4.185, 13.833], [-9.442, -2.126, 13.878], [-2.635, -2.399, 13.895], [-2.684, 0.381, 13.979], [-7.139, -2.932, 14.656], [-0.694, -0.85, 14.778], [-4.868, 1.212, 14.825], [-2.786, -5.046, 14.885], [-8.065, -5.101, 15.682], [-3.83, -7.245, 15.69], [-7.455, 1.111, 15.793], [-4.241, -2.933, 15.83], [-8.472, -0.873, 15.843], [-3.256, -0.955, 15.868], [-5.815, -0.988, 15.913], [-9.974, 1.187, 15.933], [-6.422, -7.105, 15.926], [-5.473, -5.23, 15.932], [-10.666, -5.003, 15.961], [-9.727, -3.137, 16.007], [-2.748, -5.129, 16.822], [-4.85, 1.242, 16.799], [-7.013, -3.038, 16.849], [-0.584, -0.843, 16.845], [-9.095, -1.932, 18.074], [-6.964, 2.284, 18.053], [-4.845, -4.062, 18.048], [-2.72, 0.188, 18.056], [-6.989, -0.361, 18.072], [-9.07, -4.599, 18.079], [-2.736, -2.468, 18.068], [-4.832, -6.721, 18.066], [-9.008, 0.668, 18.124], [-11.246, -3.522, 18.077], [-4.776, -1.461, 18.117], [-7.0, -5.635, 18.066], [-6.978, -3.014, 19.222], [-4.849, 1.231, 19.3], [-2.718, -5.129, 19.261], [-0.596, -0.892, 19.297], [-8.552, -0.861, 20.313], [-10.672, -5.106, 20.304], [-4.298, -2.971, 20.277], [-6.424, -7.221, 20.292], [-9.635, -3.034, 20.306], [-7.514, 1.208, 20.313], [-5.398, -5.169, 20.272], [-3.272, -0.92, 20.291], [-5.938, -0.906, 20.283], [-8.02, -5.113, 20.303], [-1.664, -3.021, 20.284], [-3.787, -7.237, 20.287], [-6.986, -3.013, 21.349], [-4.849, 1.237, 21.278], [-2.708, -5.135, 21.338], [-0.592, -0.893, 21.289], [-9.087, -1.92, 22.578], [-6.968, 2.283, 22.563], [-4.851, -4.08, 22.489], [-2.724, 0.177, 22.524], [-6.977, -0.376, 22.542], [-9.077, -4.595, 22.521], [-2.698, -2.506, 22.512], [-4.873, -6.708, 22.47], [-9.125, 0.718, 22.562], [-11.137, -3.569, 22.426], [-4.875, -1.424, 22.491], [-6.949, -5.667, 22.516]]}, "structure_relaxed_in_r2scan": {"lattice_angstrom": [[-8.495, 4.248, 0.0], [-4.247, -8.496, 0.0], [-2.674, 4.665, 40.605]], "species": ["Cr", "Cr", "Cr", "Cr", "Cr", "Ge", "Cr", "Cr", "Cr", "Cr", "Cr", "Cr", "Ge", "Cr", "Ge", "Ge", "Cr", "Cr", "Cr", "Cr", "P", "P", "P", "P", "P", "P", "In", "In", "In", "In", "In", "As", "As", "As", "As", "As", "In", "In", "In", "In", "In", "P", "P", "P", "P", "P", "In", "In", "In", "In", "In", "As", "As", "As", "As", "As", "In", "In", "In", "In", "In", "P", "P", "P", "P", "P", "In", "In", "In", "In", "In", "As", "As", "As", "As", "As", "In", "In", "In", "In", "In", "P", "P", "P", "P", "P", "In", "In", "In", "In", "In", "As", "As", "As", "As", "As", "In", "In", "In", "In", "In", "P", "P", "P", "P", "P", "In", "In", "In", "In", "In", "As", "As", "As", "As", "As", "P", "Cr", "Cr", "Cr", "Cr", "Ge", "Ge", "Cr", "Cr", "Cr", "Cr", "Ge", "Ge", "Cr", "Cr", "Cr", "Cr", "Cr", "Cr", "Cr", "Cr", "Ge", "Ge", "Ge", "Ge", "Cr", "Cr", "Cr", "Cr", "Cr", "Cr", "Cr", "Cr", "Cr", "Cr", "Cr", "Cr", "Cr", "Cr", "Cr", "Cr", "Cr", "Cr", "Cr", "Cr", "Ge", "Ge", "Ge", "Ge", "Cr", "Cr", "Cr", "Cr", "Ge", "Ge", "Ge", "Ge", "Cr", "Cr", "Cr", "Cr", "Cr", "Cr", "Cr", "Cr"], "cartesian_positions_angstrom": [[-8.535, -5.487, -16.9], [-4.254, -7.72, -16.934], [-2.14, -3.424, -16.829], [-6.426, -1.317, -16.831], [-10.063, -3.333, -16.047], [-5.23, 0.799, -16.003], [-9.122, -1.474, -16.009], [-3.603, -1.171, -15.912], [-6.958, 2.844, -15.954], [-4.946, -3.598, -15.865], [-2.721, 0.671, -15.852], [-7.977, 0.894, -15.924], [-3.201, -5.59, -15.773], [-5.807, -5.44, -15.792], [-1.028, -1.283, -15.673], [-7.51, -3.456, -15.666], [-2.167, -3.439, -14.906], [-6.44, -1.175, -14.85], [-4.121, -7.732, -14.777], [-8.871, -5.531, -14.688], [-6.446, 1.331, -14.077], [-10.664, -4.263, -14.086], [-8.705, -0.418, -14.089], [-4.288, -2.273, -13.927], [-7.308, -6.901, -13.691], [-5.262, -6.179, -13.574], [-8.48, -4.469, -12.184], [-4.16, -0.208, -12.093], [-8.508, 3.795, -12.167], [-4.304, -4.245, -12.084], [-8.48, 0.869, -11.867], [-6.33, 0.013, -10.539], [-2.139, -4.272, -10.547], [-6.422, -4.192, -10.523], [-10.617, -4.257, -10.554], [-2.066, -0.065, -10.482], [-6.339, 2.147, -8.956], [-10.614, -2.16, -8.974], [-6.373, -6.376, -8.977], [-6.388, -2.078, -8.943], [-2.143, -2.175, -8.933], [-8.495, -6.372, -7.501], [-8.495, -2.124, -7.501], [-4.247, -6.372, -7.501], [-4.247, -2.124, -7.501], [-8.495, 2.124, -7.501], [-8.495, -4.248, -6.048], [-8.495, 0.0, -6.048], [-4.247, -4.248, -6.048], [-4.247, 0.0, -6.048], [0.0, 0.0, -6.048], [-10.618, -4.248, -4.501], [-10.618, 0.0, -4.501], [-6.371, -4.248, -4.501], [-6.371, 0.0, -4.501], [-2.124, 0.0, -4.501], [-6.371, 2.124, -2.952], [-10.618, -2.124, -2.952], [-6.371, -6.372, -2.952], [-6.371, -2.124, -2.952], [-2.124, -2.124, -2.952], [-8.495, -6.372, -1.5], [-8.495, -2.124, -1.5], [-4.247, -6.372, -1.5], [-4.247, -2.124, -1.5], [-8.495, 2.124, -1.5], [-8.495, -4.248, -0.047], [-8.495, 0.0, -0.047], [-4.247, -4.248, -0.047], [-4.247, 0.0, -0.047], [0.0, 0.0, -0.047], [-10.618, -4.248, 1.5], [-10.618, 0.0, 1.5], [-6.371, -4.248, 1.5], [-6.371, 0.0, 1.5], [-2.124, 0.0, 1.5], [-6.371, 2.124, 3.048], [-10.618, -2.124, 3.048], [-6.371, -6.372, 3.048], [-6.371, -2.124, 3.048], [-2.124, -2.124, 3.048], [-8.495, -6.372, 4.501], [-8.495, -2.124, 4.501], [-4.247, -6.372, 4.501], [-4.247, -2.124, 4.501], [-8.495, 2.124, 4.501], [-8.495, -4.248, 5.954], [-8.495, 0.0, 5.954], [-4.247, -4.248, 5.954], [-4.247, 0.0, 5.954], [0.0, 0.0, 5.954], [-10.618, -4.248, 7.501], [-10.618, 0.0, 7.501], [-6.371, -4.248, 7.501], [-6.371, 0.0, 7.501], [-2.124, 0.0, 7.501], [-6.361, 2.152, 9.094], [-10.636, -2.179, 9.038], [-6.423, -6.382, 9.091], [-6.36, -2.12, 9.028], [-2.148, -2.082, 9.035], [-8.475, -2.236, 10.422], [-8.538, 2.176, 10.486], [-4.268, -6.503, 10.531], [-4.271, -2.055, 10.538], [-8.506, -6.257, 10.66], [-3.515, -4.308, 11.656], [-9.085, -0.064, 11.658], [-4.509, 0.058, 12.04], [-0.166, -0.054, 12.144], [-8.01, -4.116, 12.219], [-7.057, -0.441, 13.649], [-6.878, 2.606, 13.837], [-5.126, -4.198, 13.847], [-9.394, -2.126, 13.899], [-2.674, -2.374, 13.864], [-2.676, 0.373, 13.989], [-7.09, -2.934, 14.642], [-0.669, -0.872, 14.743], [-4.856, 1.187, 14.755], [-2.77, -5.027, 14.848], [-8.048, -5.12, 15.684], [-3.806, -7.245, 15.687], [-7.43, 1.091, 15.789], [-4.245, -2.93, 15.845], [-8.439, -0.866, 15.875], [-3.241, -0.974, 15.897], [-5.791, -0.968, 15.87], [-9.95, 1.176, 15.868], [-6.398, -7.11, 15.944], [-5.479, -5.264, 15.945], [-10.628, -4.995, 15.976], [-9.718, -3.156, 16.007], [-2.712, -5.122, 16.834], [-4.824, 1.233, 16.842], [-6.983, -3.038, 16.86], [-0.562, -0.868, 16.856], [-9.066, -1.973, 18.079], [-6.941, 2.273, 18.053], [-4.828, -4.08, 18.039], [-2.68, 0.185, 18.069], [-6.948, -0.366, 18.069], [-9.026, -4.641, 18.096], [-2.699, -2.486, 18.058], [-4.781, -6.752, 18.087], [-8.996, 0.649, 18.094], [-11.252, -3.538, 18.105], [-4.747, -1.452, 18.099], [-7.006, -5.639, 18.086], [-6.946, -3.029, 19.19], [-4.826, 1.224, 19.243], [-2.698, -5.137, 19.224], [-0.566, -0.903, 19.231], [-8.536, -0.905, 20.314], [-10.661, -5.141, 20.3], [-4.275, -3.005, 20.277], [-6.408, -7.242, 20.289], [-9.595, -3.021, 20.309], [-7.474, 1.218, 20.316], [-5.37, -5.157, 20.267], [-3.233, -0.928, 20.28], [-5.9, -0.907, 20.273], [-8.007, -5.132, 20.332], [-1.62, -3.034, 20.272], [-3.763, -7.256, 20.308], [-6.962, -3.003, 21.385], [-4.834, 1.226, 21.343], [-2.678, -5.147, 21.371], [-0.568, -0.901, 21.35], [-9.07, -1.942, 22.59], [-6.954, 2.274, 22.565], [-4.81, -4.086, 22.471], [-2.703, 0.153, 22.502], [-6.931, -0.383, 22.526], [-9.059, -4.619, 22.538], [-2.644, -2.505, 22.483], [-4.861, -6.728, 22.484], [-9.113, 0.721, 22.537], [-11.121, -3.594, 22.439], [-4.861, -1.416, 22.478], [-6.92, -5.688, 22.54]]}}], "notes_on_the_results": {"notes": ["in cell 1 the two interfaces together are rich in the semiconductor's anions, as the search could choose among a face's endings and add atoms; a real contact with fewer to draw on could have another barrier", "the search could add or remove atoms at the chemical potentials given, as if from a reservoir, and the interface energy includes what that gained; had the two crystals been their only source, with pure elements left over or the alloy's proportions shifted, the same cells would give 1.74 J/m², or less if those elements reacted in turn", "along (001) this ordered alloy is a stack of pure planes, and the search tried only three of each face's four endings, so which parent compound's layer meets the contact, and a surplus of up to a plane, may come from that limit or from only a slight preference"]}, "run_times": ["structure search with the learned potential PET-MAD, 3 runs (87 to 219 atoms): 690 to 1,714 s each on 16 vCPUs (AMD EPYC).", "r²SCAN relaxation in our DFT code (181 atoms): 628 s on 16 vCPUs (AMD EPYC).", "r²SCAN single point in our DFT code (181 atoms): 648 s on 60 vCPUs (AMD EPYC)."]}